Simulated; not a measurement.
{"material": "amorphous SiO₂/largely crystalline HfO₂ with an oxide layer of 75% Ho and 25% Ti", "family": "dipole layers between amorphous silica and largely crystalline hafnia", "design": {"dopant": "Ti", "codopant": "Ho", "share": 75}, "added_cations_1e14_per_cm2": {"Ho": 5.44, "Ti": 1.81}, "method": "Learned potentials made this structure. NEP89 quenched the two films, and PET-MAD relaxed them, and then, with every mass set to 25 u, melted the middle of the stack at 5000 K, held it at 3200 K for 4.5 ps, cooled it to 1400 K in 9 ps and then to 100 K, and relaxed it. r²SCAN in our DFT code at 500 eV (PAW, Γ point, dipole correction) then relaxed it for up to 12 steps, towards 0.12 eV/Å. Atoms tagged 0 stayed where the potentials put them, and those tagged 2 moved as one body. The undoped stacks' and crystalline oxides' values were calculated beforehand in our DFT code, with the same PAW files. A threshold shift is the vacuum step of a blank, which is the same stack with a layer of HfO₂, less this stack's. The learned potential is poor for open 4f shells, so it melted Y in place of Ho, and only the DFT relaxation tells the two apart. There Ho is trivalent, with its 4f electrons held in the core, so their levels are left out of the gap.", "check_against_measurements": "This method missed its check: for six elements, differences between mean shifts were 0.32 V off, where 0.25 was allowed and predicting no change gives 0.44. That supports a large change's direction, and not its size. The other quantities are unchecked. No measured shift was compared for Ho. Measured with Ti alone, in other stacks: about +0.25 V for 1 nm of its oxide (Maeng et al., Applied Physics Letters 96, 082905, 2010).", "limits": "There is no silicon channel, gate metal or fixed charge, and the layer was put at the interface by hand. The potentials have no explicit long-range electrostatics. PET-MAD's energies favour large dipoles more than r²SCAN's do, so it probably exaggerates differences between layers. The slab's free faces can set its gap. The melt's height is fixed by an assumed volume for each oxide, which the added thickness mostly repeats.", "note": "This is one small glass. Its step scatters from glass to glass by 0.6 to 1.2 V, depending on the layer, so only the mean of many is a prediction. A state's shares are as our DFT code divides it among the atoms, and another division would give other shares.", "caution": "Some of these results are doubtful; see the notes after them.", "zero_of_the_shifts": "The blank only adds HfO₂ to HfO₂, which should shift nothing, yet its vacuum step lies 0.26 ± 0.05 V from that of the stack with no layer, for an unknown cause. So the zero of these shifts is unsure by about that much, and those from the blank were mostly more negative than the measured ones. This layer's mean shift is negative from the blank and positive from the stack with no layer, so the calculation doesn't show which way it moves a threshold.", "threshold_shift_of_all_cells_V": {"mean": -0.199, "standard_error": 0.074, "cells": 127, "mean_from_the_stack_with_no_layer": 0.061}, "r2SCAN": {"vacuum_step_hafnia_less_silica_eV": -1.813, "slab_gap_eV": 3.289, "highest_filled_state_shares": {"O": 0.95, "Si": 0.03, "Hf": 0.0, "Ho": 0.02, "Ti": 0.0}, "lowest_empty_state_shares": {"O": 0.2, "Si": 0.0, "Hf": 0.05, "Ho": 0.0, "Ti": 0.74}, "threshold_shift_V": 0.398, "largest_force_left_eV_per_angstrom": 0.108, "dopants": {"Ho": {"effective_coordination_number": 5.21, "oxygen_bond_angstrom": 2.249, "share_of_its_oxygens_on_Si": 0.23, "share_of_its_oxygens_on_Hf": 0.65}, "Ti": {"effective_coordination_number": 4.29, "oxygen_bond_angstrom": 1.866, "share_of_its_oxygens_on_Si": 0.0, "share_of_its_oxygens_on_Hf": 0.8}}, "Si_O_Si_bridges": 45, "oxygens_on_one_Si": 6, "O_O_bonds": 0}, "structure_from_the_learned_potentials": {"cell_angstrom": [10.5, 10.5, 29.0], "elements": "O O O O O Si Si O Si Si Si O Si Si O O O Si O Si Si O O Si Si Si O O O O O Si O O O O O O O O Si O O O Si O O O O O O O O Si O O O Si Si O Si Si Si O Si O Si O O O O O Hf O O O Hf O Hf O O O O O O O Hf O O O Hf Hf O O O O Hf O O O O O O Hf Hf O Hf O Hf O O Hf O O Hf Hf O O Hf O Hf O Hf O Hf O Hf O O Hf O Hf O O Hf O O O O O O O Hf Hf O O Ho O Ho Ti O O Ho O Ho Ti O Ho O O Ho O O O O", "tags": "101011000000111100101101001100010011001110100001010111001011010010110110211222221212112212212221212111111112222111222112211211122212121221211211111111111111111111111", "positions_angstrom": [[9.631, 7.528, 10.219], [6.463, 9.793, 5.185], [8.352, 6.166, 12.082], [7.145, 3.904, 5.566], [6.727, 5.88, 10.043], [9.32, 0.834, 8.944], [5.062, 9.721, 6.023], [4.737, 3.018, 6.109], [2.286, 0.317, 6.103], [1.471, 7.931, 7.372], [6.609, 5.971, 8.458], [3.157, 4.156, 7.839], [1.954, 5.33, 11.926], [9.631, 6.159, 11.074], [1.303, 8.178, 8.956], [6.771, 4.047, 11.994], [5.326, 6.929, 8.084], [5.747, 4.28, 6.301], [3.056, 6.343, 12.656], [3.699, 2.698, 7.299], [0.271, 8.706, 10.087], [4.758, 2.573, 11.299], [3.79, 0.089, 5.467], [5.61, 3.09, 12.589], [8.681, 3.822, 6.134], [6.807, 9.943, 8.452], [9.935, 10.054, 9.678], [4.319, 8.422, 11.58], [4.597, 8.189, 5.913], [6.177, 4.528, 7.852], [0.676, 4.201, 8.478], [3.964, 1.859, 10.049], [8.748, 3.639, 7.754], [8.982, 10.395, 5.246], [0.509, 6.097, 11.893], [6.169, 9.132, 9.702], [1.889, 9.407, 6.814], [8.011, 6.479, 7.738], [9.715, 2.234, 9.68], [7.678, 0.723, 8.955], [2.165, 4.047, 9.163], [4.516, 2.015, 8.518], [3.651, 0.304, 17.955], [9.978, 0.842, 7.462], [9.97, 1.032, 5.846], [5.452, 10.163, 7.562], [8.366, 7.775, 5.423], [2.492, 2.586, 9.892], [2.732, 6.909, 7.12], [0.998, 9.068, 11.447], [0.962, 0.732, 5.239], [9.628, 3.277, 15.691], [1.331, 1.045, 14.075], [4.408, 7.256, 12.71], [9.45, 2.54, 5.487], [2.49, 1.681, 6.976], [4.626, 7.721, 14.271], [7.912, 9.303, 5.764], [5.119, 9.622, 10.855], [4.051, 0.259, 10.375], [9.066, 6.73, 6.478], [6.902, 5.619, 11.623], [4.341, 6.862, 6.774], [4.889, 5.607, 5.869], [7.196, 0.376, 12.913], [9.337, 5.275, 5.796], [9.726, 3.729, 9.037], [6.137, 10.244, 11.918], [0.046, 7.358, 6.808], [2.403, 5.138, 10.34], [9.358, 4.83, 10.156], [7.828, 9.237, 7.398], [9.513, 9.475, 22.275], [0.966, 0.442, 19.101], [1.568, 2.164, 16.577], [0.126, 0.725, 21.995], [6.844, 7.725, 23.366], [5.693, 2.475, 23.805], [4.254, 2.473, 22.285], [2.885, 9.466, 23.748], [6.743, 5.999, 19.951], [0.441, 5.975, 23.811], [9.094, 9.444, 20.191], [5.694, 5.978, 23.805], [8.87, 0.703, 18.074], [6.343, 7.636, 17.944], [6.845, 4.226, 23.371], [2.884, 5.97, 23.759], [0.74, 6.654, 16.496], [0.126, 4.223, 21.998], [9.51, 2.475, 22.278], [2.703, 7.454, 19.72], [2.848, 0.723, 21.8], [5.373, 4.223, 21.989], [2.885, 2.466, 23.764], [9.283, 2.52, 20.115], [9.512, 5.975, 22.274], [4.026, 2.504, 20.204], [0.441, 2.472, 23.815], [6.778, 2.558, 19.587], [6.917, 4.632, 17.917], [0.962, 8.074, 19.051], [5.088, 5.798, 16.213], [8.076, 4.347, 16.248], [4.448, 3.825, 15.765], [7.87, 6.082, 15.434], [10.176, 9.599, 18.47], [5.375, 7.721, 21.98], [4.256, 5.971, 22.285], [2.851, 7.711, 21.799], [8.132, 2.479, 23.743], [7.759, 7.75, 19.644], [5.787, 9.892, 16.575], [4.088, 5.915, 20.106], [1.593, 7.72, 23.384], [1.592, 4.22, 23.391], [8.101, 4.225, 21.786], [9.424, 4.468, 18.04], [7.956, 4.219, 19.663], [8.101, 0.729, 21.786], [6.842, 0.726, 23.368], [9.299, 6.091, 20.109], [2.792, 0.955, 19.634], [8.132, 9.476, 23.736], [5.368, 5.83, 18.361], [8.675, 0.611, 12.461], [7.791, 0.933, 19.751], [2.849, 4.213, 21.807], [0.442, 9.473, 23.812], [4.258, 9.471, 22.277], [4.035, 4.219, 18.044], [1.594, 0.721, 23.386], [9.067, 7.794, 18.061], [0.129, 7.726, 21.99], [10.5, 6.248, 18.392], [5.693, 9.475, 23.798], [8.133, 5.979, 23.738], [3.738, 9.379, 20.086], [8.103, 7.723, 21.783], [2.693, 4.601, 15.446], [6.583, 9.673, 19.557], [5.371, 0.725, 21.983], [6.066, 1.062, 15.471], [5.021, 9.308, 18.329], [1.712, 5.624, 19.267], [7.014, 10.101, 14.351], [10.481, 2.38, 17.949], [0.347, 9.798, 16.584], [6.548, 7.737, 15.486], [0.347, 8.276, 15.551], [6.585, 2.929, 15.955], [2.043, 8.604, 15.033], [3.048, 6.732, 15.724], [6.379, 1.797, 13.365], [0.073, 10.218, 12.929], [3.036, 4.051, 19.619], [3.755, 7.598, 17.955], [1.065, 3.156, 14.631], [1.737, 4.002, 12.752], [9.792, 8.61, 14.21], [2.359, 0.359, 15.877], [1.754, 2.857, 19.281], [4.843, 3.818, 13.793], [4.229, 1.679, 15.455], [5.768, 6.424, 12.42]]}, "structure_after_r2SCAN": {"cell_angstrom": [10.5, 10.5, 29.0], "elements": "O O O O O Si Si O Si Si Si O Si Si O O O Si O Si Si O O Si Si Si O O O O O Si O O O O O O O O Si O O O Si O O O O O O O O Si O O O Si Si O Si Si Si O Si O Si O O O O O Hf O O O Hf O Hf O O O O O O O Hf O O O Hf Hf O O O O Hf O O O O O O Hf Hf O Hf O Hf O O Hf O O Hf Hf O O Hf O Hf O Hf O Hf O Hf O O Hf O Hf O O Hf O O O O O O O Hf Hf O O Ho O Ho Ti O O Ho O Ho Ti O Ho O O Ho O O O O", "tags": "101011000000111100101101001100010011001110100001010111001011010010110110211222221212112212212221212111111112222111222112211211122212121221211211111111111111111111111", "positions_angstrom": [[9.58, 7.556, 10.183], [6.463, 9.793, 5.185], [8.303, 6.179, 12.067], [7.145, 3.904, 5.566], [6.712, 5.901, 10.039], [9.323, 0.847, 8.946], [5.062, 9.721, 6.023], [4.737, 3.018, 6.109], [2.286, 0.317, 6.103], [1.471, 7.931, 7.372], [6.609, 5.971, 8.458], [3.157, 4.156, 7.839], [1.879, 5.324, 11.843], [9.568, 6.187, 11.041], [1.29, 8.176, 8.95], [6.691, 4.086, 11.988], [5.326, 6.929, 8.084], [5.747, 4.28, 6.301], [2.942, 6.332, 12.668], [3.699, 2.698, 7.299], [0.271, 8.689, 10.085], [4.691, 2.59, 11.207], [3.79, 0.089, 5.467], [5.468, 3.156, 12.503], [8.681, 3.822, 6.134], [6.807, 9.943, 8.452], [9.97, 10.107, 9.754], [4.15, 8.285, 11.288], [4.597, 8.189, 5.913], [6.177, 4.528, 7.852], [0.676, 4.201, 8.478], [3.893, 1.842, 10.005], [8.748, 3.639, 7.754], [8.982, 10.395, 5.246], [0.458, 6.133, 11.845], [6.175, 9.193, 9.738], [1.889, 9.407, 6.814], [8.011, 6.479, 7.738], [9.719, 2.246, 9.684], [7.688, 0.724, 8.936], [2.159, 4.054, 9.143], [4.516, 2.015, 8.518], [3.134, 0.515, 17.66], [9.978, 0.842, 7.462], [9.97, 1.032, 5.846], [5.452, 10.163, 7.562], [8.366, 7.775, 5.423], [2.432, 2.577, 9.849], [2.732, 6.909, 7.12], [0.997, 9.019, 11.446], [0.962, 0.732, 5.239], [9.221, 3.454, 15.449], [0.948, 1.215, 13.814], [4.283, 7.285, 12.555], [9.45, 2.54, 5.487], [2.49, 1.681, 6.976], [4.404, 7.924, 14.046], [7.912, 9.303, 5.764], [4.984, 9.577, 10.788], [3.948, 0.242, 10.313], [9.066, 6.73, 6.478], [6.841, 5.657, 11.621], [4.341, 6.862, 6.774], [4.889, 5.607, 5.869], [6.957, 0.354, 12.858], [9.337, 5.275, 5.796], [9.724, 3.738, 9.032], [5.795, 10.092, 12.071], [0.046, 7.358, 6.808], [2.41, 5.179, 10.286], [9.33, 4.847, 10.134], [7.828, 9.237, 7.398], [8.956, 9.728, 21.938], [0.416, 0.713, 18.798], [1.152, 2.329, 16.289], [-0.432, 0.978, 21.659], [6.287, 7.978, 23.029], [5.136, 2.728, 23.469], [3.696, 2.726, 21.949], [2.328, 9.72, 23.411], [6.216, 6.244, 19.656], [-0.116, 6.228, 23.474], [8.588, 9.697, 19.845], [5.136, 6.231, 23.469], [8.361, 0.947, 17.698], [5.867, 7.861, 17.649], [6.288, 4.479, 23.034], [2.326, 6.223, 23.422], [0.346, 6.848, 16.166], [-0.431, 4.476, 21.662], [8.953, 2.728, 21.941], [2.18, 7.694, 19.382], [2.291, 0.976, 21.464], [4.816, 4.476, 21.653], [2.327, 2.718, 23.428], [8.76, 2.757, 19.78], [8.954, 6.228, 21.937], [3.484, 2.748, 19.876], [-0.116, 2.725, 23.478], [6.277, 2.802, 19.212], [6.462, 4.921, 17.606], [0.447, 8.321, 18.72], [4.632, 5.965, 15.931], [7.666, 4.568, 15.98], [4.028, 3.953, 15.563], [7.521, 6.329, 15.225], [9.671, 9.852, 18.107], [4.818, 7.974, 21.643], [3.699, 6.224, 21.948], [2.294, 7.964, 21.463], [7.575, 2.732, 23.406], [7.267, 7.982, 19.308], [5.276, 10.069, 16.316], [3.555, 6.154, 19.79], [1.036, 7.973, 23.048], [1.034, 4.473, 23.054], [7.544, 4.478, 21.45], [8.966, 4.692, 17.735], [7.461, 4.463, 19.331], [7.544, 0.982, 21.449], [6.285, 0.979, 23.032], [8.777, 6.358, 19.757], [2.25, 1.205, 19.301], [7.575, 9.729, 23.399], [4.863, 6.064, 18.065], [8.346, 0.598, 12.198], [7.295, 1.182, 19.401], [2.291, 4.466, 21.47], [-0.115, 9.726, 23.476], [3.701, 9.724, 21.94], [3.558, 4.427, 17.757], [1.036, 0.974, 23.05], [8.564, 8.051, 17.696], [-0.428, 7.979, 21.654], [10.011, 6.508, 18.027], [5.136, 9.728, 23.462], [7.576, 6.232, 23.401], [3.212, 9.617, 19.776], [7.546, 7.976, 21.447], [2.3, 4.724, 15.142], [6.076, 9.923, 19.239], [4.814, 0.978, 21.647], [5.745, 1.241, 15.304], [4.499, 9.517, 18.047], [1.185, 5.875, 18.952], [6.884, 10.213, 14.364], [10.001, 2.602, 17.592], [-0.024, 10.007, 16.276], [6.215, 8.004, 15.333], [0.045, 8.492, 15.233], [6.202, 3.093, 15.811], [1.768, 8.82, 14.802], [2.698, 6.863, 15.274], [6.164, 1.822, 13.267], [-0.154, 10.386, 12.567], [2.501, 4.302, 19.303], [3.286, 7.799, 17.656], [0.66, 3.287, 14.386], [1.609, 3.948, 12.548], [9.57, 8.812, 13.834], [2.007, 0.538, 15.576], [1.229, 3.112, 18.929], [4.632, 3.921, 13.622], [3.885, 1.838, 15.238], [5.673, 6.472, 12.371]]}, "notes_on_the_results": {"known_limit": "Where our DFT code holds a lanthanide's 4f shell in the core, it uses pslibrary's PAW files with an added f projector. That projector was set by agreement with VASP, so a repeat in VASP isn't wholly independent. "}, "run_times": ["melt and quench of 2 cells with the learned potential PET-MAD, 64 runs (165 atoms): 2,099 to 6,058 s each on 4 vCPUs (AMD EPYC, Intel Xeon).", "r²SCAN relaxation in our DFT code, 128 runs (165 atoms): 140 to 911 s each on 16 vCPUs (AMD EPYC, Intel Xeon).", "HSE06 single point in our DFT code, 4 runs (165 atoms): 481 to 736 s each on 16 vCPUs (AMD EPYC)."]}